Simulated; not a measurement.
{"formula": "YZnGe", "space_group": "P6_3/mmc", "property": "vacancy", "of": {"defect": "Zn vacancy", "charge": 0}, "method": {"name": "r²SCAN supercell, relaxed in a fixed cell", "program": "dft", "known_error": "In 25 pure metals the vacancy's energy was 0.3 eV from the measured one on average and up to 1.1 eV off; no alloy or metallic compound was checked, and of magnetic compounds only two oxides, whose O vacancies were 0.3 and 0.9 eV too high."}, "notes": ["It is in a supercell of 84 atoms that repeats every 11.1 Å.", "Its cell was run without spin, so no moment was looked for.", "In the compound the chemical potential of Zn is at most its element's, and wherever it is lower, the vacancy costs less by as much."], "caution": "The crystal's structure or ground state is in some doubt; see the notes after the results.", "structure": {"cell": {"a": 4.189, "c": 15.889}, "sites": [["Y", "2a", 0, 0, 0], ["Y", "2b", 0, 0, 0.25], ["Zn", "4f", "1/3", "2/3", 0.1464], ["Ge", "4f", "1/3", "2/3", 0.6146]], "relaxed_in": "r²SCAN", "starting_structure": "a calculated one from the Materials Project"}, "values": {"formation_energy_with_its_atom_put_in_its_element_eV": 0.89, "the_same_with_no_atom_moved_eV": 1.22, "element_as": "hcp Zn (space group P6_3/mmc)", "change_of_net_moment_muB": null}, "ground_state": {"method": "r²SCAN", "program": "dft", "energy_above_hull_meV_per_atom": 0, "magnetic_order": "none"}, "notes_on_the_results": {"notes": ["Relaxing moves the nearest atoms: 3 Ge by 0.06 Å inwards; 3 Y by 0.17 Å inwards.", "A learned potential (PET-OMat) gave DFT its first guess, and found no other low minimum by pushing the atoms around this vacancy.", "The remaining notes are on the crystal's structure and ground state.", "Learned potentials relaxed some other structures of this formula and put them higher, and DFT didn't calculate them, so one may still be lower."]}, "run_times": {"this_property": ["The learned potential PET-OMat, relaxations of a supercell with a vacancy (83 atoms, 1 defect position): 35 s on 16 vCPUs (AMD EPYC).", "r²SCAN relaxation in a fixed cell, 2 runs (18 k-points): 80 s (84 atoms, 4 steps) and 92 s (83 atoms, 5 steps) on 16 vCPUs (AMD EPYC).", "r²SCAN single point, 2 runs (12 atoms): 11 s (126 k-points) and 33 s (756 k-points) on 4 vCPUs (AMD EPYC).", "r²SCAN single point, 2 runs (83 atoms): 57 s (18 k-points) and 3.3 min (108 k-points) on 16 vCPUs (AMD EPYC).", "Together these used 2.1 vCPU-hours.", "Its runs, timed or not, include those on the perfect crystal, but not any shared ones behind its element's energy."]}}